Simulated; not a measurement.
{"formula": "Y3Pt2Ga9", "space_group": "Immm", "property": "relaxed structure and formation energy", "method": {"name": "r²SCAN", "program": "dft", "known_error": "On alloys and other crystals with few anions or none in our tests, it missed measured formation enthalpies by 0.05 eV per atom and volumes by 1.5% on average. Its competing phases and elements may have used one too. Put on one zero, their energies agreed within 0.13 meV per atom in nine of ten, but about one magnetic run in fifty ended in another state."}, "notes": ["The values with spin–orbit coupling rest on a further run, with no atom moved. All the others leave it out.", "The hull is built from a list of measured and predicted phases of these elements, in the same method. Most of those were relaxed by a learned potential and then loosely by DFT, which in a few left the potential's cell as it was.", "In our tests the cohesive energies of 22 transition metals missed by 0.4 eV per atom on average, and a compound carries its elements' errors in proportion.", "The states at the Fermi level are averaged over about 0.1 eV.", "A label such as Y1 counts that element's sites, in the structure's order.", "The formation energy is relative to hcp Y (ferromagnetic in r²SCAN, unlike the real metal; the moments lower it by about 40 meV per atom), fcc Pt and α-Ga.", "Our list of phases has no other structure of this formula, so none was compared."], "structure": {"cell": {"a": 4.184, "b": 9.99, "c": 12.248}, "sites": [["Y", "2a", 0, 0, 0], ["Y", "4i", 0, 0, 0.3233], ["Pt", "4h", 0, 0.2287, 0.5], ["Ga", "2d", 0.5, 0, 0.5], ["Ga", "8l", 0, 0.2794, 0.1292], ["Ga", "8l", 0, 0.3748, 0.3312]], "relaxed_in": "r²SCAN", "before_relaxation": {"source": "a calculated one from the Materials Project", "space_group": "Immm", "cell": {"a": 4.282, "b": 9.712, "c": 12.554}, "sites": [["Y", "2a", 0, 0, 0], ["Y", "4i", 0, 0, 0.3046], ["Pt", "4h", 0, 0.1933, 0.5], ["Ga", "2d", 0.5, 0, 0.5], ["Ga", "8l", 0, 0.2822, 0.1381], ["Ga", "8l", 0, 0.369, 0.3435]]}}, "values": {"formation_energy_eV_per_atom": -0.764, "energy_above_hull_meV_per_atom": 11, "cohesive_energy_eV_per_atom": 4.28, "band_gap_eV": 0.0, "states_at_fermi_level_per_eV_per_atom": 0.28, "unenhanced_sommerfeld_coefficient_mJ_per_K2_per_mol_of_atoms": 0.65, "density_g_per_cm3": 8.33, "volume_Å3_per_atom": 18.28, "magnetic_order": "none", "formation_energy_with_spin_orbit_eV_per_atom": -0.757, "band_gap_with_spin_orbit_eV": 0.0, "states_at_fermi_level_with_spin_orbit_per_eV_per_atom": 0.28, "dimensions_of_bonding": 3, "is_polar": false, "nearest_neighbours_Å": {"Ga–Ga": 2.5, "Pt–Ga": 2.53, "Y–Ga": 3.01}, "neighbours": {"Y1": "12 Ga (8 at 3.20 and 4 at 3.21 Å) and 4 Pt at 3.42 Å", "Y2": "10 Ga (2 at 3.01 and 8 at 3.09 Å) and 2 Pt at 3.15 Å", "Pt": "8 Ga (2 at 2.53, 4 at 2.62 and 2 at 3.10 Å) and 4 Y (2 at 3.15 and 2 at 3.42 Å)", "Ga1": "4 Ga at 2.71 Å, 4 Y at 3.01 Å and 4 Pt at 3.10 Å [distorted cuboctahedron]", "Ga2": "2 Pt at 2.62 Å, 4 Ga (2 at 2.64, 1 at 2.65 and 1 at 2.71 Å) and 3 Y (2 at 3.09 and 1 at 3.21 Å) [1 more Ga at 3.16 Å]", "Ga3": "4 Ga (1 at 2.50, 2 at 2.64 and 1 at 2.65 Å), 1 Pt at 2.53 Å and 4 Y (2 at 3.09 and 2 at 3.20 Å)"}, "shortest_distances_of_other_pairs_Å": {"Y–Y": 3.96}, "lowest_mixture_of_other_formulas": [{"formula": "YPt2Ga4", "space_group": "Pnma", "share_of_atoms": 0.35, "formation_energy_eV_per_atom": -0.869, "structure_is_from": "Alexandria"}, {"formula": "Y4Pt3Ga16", "space_group": "P4/mmm", "share_of_atoms": 0.329, "formation_energy_eV_per_atom": -0.674, "structure_is_from": "Alexandria"}, {"formula": "YGa2", "space_group": "P6/mmm", "share_of_atoms": 0.321, "formation_energy_eV_per_atom": -0.773, "structure_is_from": "the Materials Project"}], "energy_above_that_mixture_meV_per_atom": 11}, "notes_on_the_results": {"notes": ["DFT reaches this structure both by itself and after a learned potential has taken the relaxation's first steps. No distortion of lower symmetry was looked for, except any that an order of spins or orbitals brings, so the crystal may be unstable against one.", "No lower state came from starting with parallel or opposed spins.", "Its electrons could fill whole bands, but these overlap the next by at least 1.61 eV."]}, "run_times": {"relaxation_and_ground_state": ["r²SCAN single point, 5 runs (14 atoms): from 10 s (135 k-points, light settings) to 15 s (40 k-points, spin-polarised) on 4 vCPUs (AMD EPYC), summing to 61 s.", "r²SCAN single point, 9 runs: from 7 s (14 atoms, 135 k-points, spin-polarised, light settings) to 28 s (28 atoms, 90 k-points, spin-polarised, light settings) on 16 vCPUs (AMD EPYC), summing to 2.2 min.", "r²SCAN relaxation, 3 runs (14 atoms): from 13 s (135 k-points, 6 steps) to 14 s (375 k-points, 4 steps) on 16 vCPUs (AMD EPYC), summing to 40 s.", "r²SCAN single point with band energies (14 atoms, 192 k-points, bands at 166 k-points): 13 s on 16 vCPUs (AMD EPYC).", "r²SCAN single point with density of states (14 atoms, 81 k-points, 648-point k-mesh for the density of states): 8 s on 16 vCPUs (AMD EPYC).", "r²SCAN+SOC single point with density of states (14 atoms, 81 k-points, 648-point k-mesh for the density of states): 32 s on 16 vCPUs (AMD EPYC).", "Together these used 64 vCPU-minutes."]}}